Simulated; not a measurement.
{"formula": "Pt3Sb2", "space_group": "Ibam", "property": "Seebeck coefficient against doping and temperature", "of": {"carriers": "holes"}, "method": {"name": "Boltzmann equation at a constant relaxation time, on r²SCAN's bands with spin–orbit coupling", "program": "The DFT code and BoltzTraP2 26.3.1", "known_error": "In our tests on six undoped semimetals at 300 K, it had the wrong sign in four, and missed the measured coefficients by 9 to 177 μV/K. In later tests with the DFT code on ScAs and WSi₂, whose bands overlap by over 1 eV, it had the right signs, and missed their small coefficients by up to 7 μV/K. Our only test on a doped crystal whose bands overlap by over 0.1 eV in r²SCAN was Cu₃SbSe₄, which is really a semiconductor, and there it missed measured coefficients by up to 340 μV/K."}, "notes": ["Each mass is that of one parabolic band with as many holes and the same conductivity or Seebeck coefficient. Those are of the holes alone, and count the undoped crystal's own among them.", "The values without an axis are for grains of all orientations side by side.", "While one sign of carrier conducts, the coefficient depends on how the relaxation time changes with energy, and not on its length. The second set of values has scattering in proportion to the density of states, which in doped crystals missed measurements by more, nearly always falling short, and sometimes had the wrong sign. Among undoped semimetals it had the measured sign in CoSi, NbP, NbAs, TaAs and ScAs, but on r²SCAN's bands not in Fe₂VAl.", "Doping only moves the Fermi level in the static crystal's bands, which is crude at 10²¹ per cm³. Phonon drag and polarons are left out, and whether the crystal can be so doped or so heated isn't calculated.", "The remaining notes are on the crystal's structure and ground state.", "A real form can lie above another if it is made at high pressure or temperature. DFT can also misrank two forms, as r²SCAN puts rutile above anatase, and hcp Co above bcc."], "caution": "Some of these results are doubtful; see the notes after them.", "values": {"seebeck_coefficient_microvolt_per_K": null}, "structure": {"cell": {"a": 6.55, "b": 11.009, "c": 5.356}, "sites": [["Pt", "4a", 0, 0, 0.25], ["Pt", "8j", 0.1284, 0.3897, 0], ["Sb", "8j", 0.2399, 0.1542, 0]], "relaxed_in": "r²SCAN", "starting_structure": "a calculated one from the Materials Project"}, "ground_state": {"method": "r²SCAN", "program": "dft", "energy_above_hull_meV_per_atom": 8, "magnetic_order": "none"}, "notes_on_the_results": {"notes": ["The interpolation misses further points by about 14 meV, which is more than our check allows. So the figures are only a guide, and aren't counted as this crystal's values.", "The undoped crystal's own electrons and holes change the coefficient by 10 μV/K or more up to 10²¹ per cm³ at 300 K, up to 10²¹ at 600 K and up to 10²¹ at 900 K, and the second set's often at heavier doping and lower temperature too. Those values, of which some even have their sign reversed, hang on the overlap, and on giving electrons and holes the same relaxation time.", "The bands have an overlap of 1.51 eV, against an overlap of 1.69 eV without spin–orbit coupling. A narrow gap or an overlap can change much with the method, and these results with it.", "Within 0.3 eV of their top, the valence bands have maxima at a point near k = (0.5, 0.5, 0.43) (4 valleys). Here k is in the reciprocal axes of the conventional cell. Valleys with a barrier of under 15 meV between them count as one.", "BoltzTraP2 interpolated the bands from 815 k-points that symmetry leaves distinct, and misses further points in and around the overlap by about 14 meV.", "If the real crystal has a gap, even HSE06 may leave it too narrow or closed, since the structure was relaxed without one, which can move the bonds that set it.", "The undoped values hang on the overlap, and the coefficient above all on the assumption that electrons and holes have the same relaxation time. At 300 K the two sets disagree even in its sign, so the bands alone don't settle it.", "No doping that was calculated gives the coefficient the carriers' own sign, so they have no power factor.", "The remaining notes are on the crystal's structure and ground state.", "The crystal lies 8 meV per atom above another structure of this formula, one from our own calculations in space group R32."]}, "run_times": {"this_property": ["r²SCAN+SOC single point with band energies, 7 runs (10 atoms, 256 k-points): from 34 s (bands at 48 k-points) to 59 s (bands at 131 k-points) on 16 vCPUs (AMD EPYC), summing to 5.7 min.", "BoltzTraP2, band interpolation and Boltzmann transport (10 atoms, 13 bands, 815 irreducible k-points): 36 s on 4 vCPUs (AMD EPYC).", "BoltzTraP2, band interpolation and search for valleys (10 atoms, 13 bands, 815 irreducible k-points): 32 s on 4 vCPUs (AMD EPYC).", "Together these used 95 vCPU-minutes."]}}